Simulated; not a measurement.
{"formula": "La2PtZn2", "space_group": "C2/m", "property": "Bader charges", "method": {"name": "r²SCAN, with Bader's analysis of the density", "program": "our DFT code", "known_error": "In our tests on over 100 crystals, our DFT code's and VASP's mean charges of an element differed by 0.01 e in the median, and by about 0.3 e at most, in perchlorates, where our DFT code's match a calculation with all the electrons."}, "notes": ["Sites are numbered by element in the order of the structure's list, and are given only where an element's atoms differ by 0.05 e or more.", "A Bader charge is not an oxidation state: in a salt it's usually smaller, and in an alloy it also counts how the atoms share the space.", "Our own script averages the atoms' charges, and gives any maximum of the density on a bond between two like atoms of a non-metal or metalloid to those atoms.", "Electrons between the atoms, as in an electride, count as an atom's unless the density has a maximum there.", "The values leave out spin–orbit coupling."], "values": {"mean_charges_e": {"La": 1.38, "Pt": -1.6, "Zn": -0.58}, "charges_of_unlike_sites_e": {"La1": 1.48, "La2": 1.28, "Zn1": -0.3, "Zn2": -0.85}, "mean_basin_volumes_Å3": {"La": 24.7, "Pt": 28.5, "Zn": 22.8}}, "structure": {"cell": {"a": 11.169, "b": 4.267, "c": 11.676, "beta": 117.46}, "sites": [["La", "4i", 0.0654, 0, 0.3599], ["La", "4i", 0.2054, 0, 0.1168], ["Pt", "4i", 0.2621, 0, 0.6855], ["Zn", "4i", 0.3783, 0, 0.4179], ["Zn", "4i", 0.4914, 0, 0.1137]], "relaxed_in": "r²SCAN", "starting_structure": "a calculated one from the Alexandria database"}, "ground_state": {"method": "r²SCAN", "program": "our DFT code", "energy_above_hull_meV_per_atom": 54, "magnetic_order": "none"}, "run_times": {"this_property": ["Our DFT code, r²SCAN single point with Bader charges (10 atoms, 450 k-points): 26 s on 16 vCPUs (AMD EPYC)."]}}